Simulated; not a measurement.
{"formula": "TiNbPd4", "space_group": "Pmmm", "property": "plasma frequency and Fermi velocity", "method": {"name": "r²SCAN", "program": "The DFT code and BoltzTraP2 26.3.1", "known_error": "In our tests on 28 metals, its plasma frequencies missed the measured ones by 13% in the median and were mostly too high, most of all in the magnets Fe and FeSn, at 1.7 and 2.6 times the measured."}, "notes": ["BoltzTraP2 interpolated the bands from 378 irreducible k-points. The sums over the Fermi surface are at 300 K, without spin–orbit coupling. The plasma frequency is Drude's, unscreened. All electrons are taken to have one mean free path λ, which isn't calculated. Correlations that make electrons heavier are left out."], "structure": {"cell": {"a": 2.902, "b": 3.744, "c": 8.482}, "sites": [["Ti", "1a", 0, 0, 0], ["Nb", "1h", 0.5, 0.5, 0.5], ["Pd", "2q", 0, 0, 0.3337], ["Pd", "2t", 0.5, 0.5, 0.1609]], "relaxed_in": "r²SCAN", "starting_structure": "a calculated one from the Alexandria database"}, "values": {"plasma_frequency_eV": 4.7, "rms_fermi_velocity_1e5_m_per_s": 4.39, "resistivity_times_mean_free_path_1e-16_ohm_m2": 10.5, "lowest_plasma_frequency_eV": 3.25, "highest_plasma_frequency_eV": 5.29, "resistivity_times_mean_free_path_along_best_axis_1e-16_ohm_m2": 8.18, "resistivity_times_mean_free_path_along_worst_axis_1e-16_ohm_m2": 21.7}, "ground_state": {"method": "r²SCAN", "program": "dft", "energy_above_hull_meV_per_atom": 26, "magnetic_order": "none"}, "notes_on_the_results": {"notes": ["The plasma frequency is 5.29 eV along a, 5.26 along b and 3.25 along c, with a root mean square of 4.70. On their own k-mesh, these sums have 0.67 states per eV and atom at the Fermi level.", "The resistivity times λ is 8.18 × 10⁻¹⁶ Ω m² along a, 8.54 along b and 21.7 along c, with a harmonic mean of 10.5."]}, "run_times": {"this_property": ["r²SCAN single point with band energies, 2 runs (6 atoms, 480 k-points): 18 s (bands at 150 k-points) and 27 s (bands at 320 k-points) on 4 vCPUs (AMD EPYC).", "r²SCAN single point with band energies (6 atoms, 480 k-points, bands at 378 k-points): 8 s on 16 vCPUs (AMD EPYC).", "BoltzTraP2, band interpolation and Boltzmann transport, 2 runs (6 atoms, 8 bands): 6 s (150 irreducible k-points) and 8 s (378 irreducible k-points) on 4 vCPUs (Intel Xeon).", "Together these used 6.1 vCPU-minutes."]}}